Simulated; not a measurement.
{"formula": "BaIrZnGa2", "space_group": "P4/mmm", "property": "electric field gradients and quadrupole couplings", "method": {"name": "r²SCAN", "program": "dft", "known_error": "In our tests on 74 crystals, 83 quadrupole couplings of various elements lay typically 10% from the measured ones, and within 25% four times in five, though small ones can be far off."}, "notes": ["Spin–orbit coupling is left out, which can move the gradients at and beside Ir. In our tests it moved some heavy elements' by next to nothing, and Bi's in Bi₂Se₃ by over half."], "caution": "Some of these results are doubtful; see the notes after them.", "structure": {"cell": {"a": 4.811, "c": 4.924}, "sites": [["Ba", "1a", 0, 0, 0], ["Ir", "1d", 0.5, 0.5, 0.5], ["Zn", "1c", 0.5, 0.5, 0], ["Ga", "2e", 0, 0.5, 0.5]], "relaxed_in": "r²SCAN", "starting_structure": "a calculated one from the Open Quantum Materials Database"}, "values": {"sites": null}, "ground_state": {"method": "r²SCAN", "program": "dft", "energy_above_hull_meV_per_atom": 0, "magnetic_order": "none"}, "notes_on_the_results": {"notes": ["The gradients are for atoms at rest. Vzz is the tensor's principal value of largest size, in 10²¹ V/m², and η its asymmetry. C_Q is the size of eQVzz/h, for ¹⁹¹Ir, which has spin 3/2 and Q = +816 mb (Stone, IAEA, INDC(NDS)-0833, 2021). None is given as a value, since a gradient at Ir didn't settle.", "The gradient at Ir didn't settle, since its Vzz of about −0.60 changes by 0.21 on a coarser mesh of k-points.", "Vzz at other sites: Ba +0.87, Zn −16.3, Ga −22.5.", "At another element's site that isn't called unsure, a coarser mesh of k-points may change the gradient by up to a quarter, or by 0.04 × 10²¹ V/m² where it is small."]}, "run_times": {"this_property": ["r²SCAN single point with electric field gradients, 2 runs (5 atoms, 800 eV cutoff): 67 s (1,600 k-points) and 1.9 min (3,528 k-points) on 4 vCPUs (AMD EPYC)."]}}